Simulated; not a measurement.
{"formula": "Hf7TiO16", "space_group": "P1", "property": "point defect", "of": {"defect": "F on O's site", "site": ["O", "1a", 0.3516, 0.706, 0.3921]}, "method": {"name": "r²SCAN supercell at one k-point, searched from several starting structures in PBEsol, relaxed in VASP, given its energies by single points in our DFT code, corrected for its size, and set against HSE06's band edges", "program": "VASP 6.6.1 for the supercells' structures, with our DFT code for their energies, our DFT code for the band edges and the permittivity, and pydefect 0.10.1 for the correction", "known_error": "Twenty donors' levels were 0.15 eV from measured ones on average, but the seven deeper than 0.1 eV were 0.4 off and the worst 1.4; formation energies were 0.5 eV off for Schottky and Frenkel pairs, nearly all in halides, and a like calculation of neutral oxygen vacancies was 0.8 eV off. All those tests but the oxygen vacancies' had VASP's energies for the supercells, and not our DFT code's. The cells weren't relaxed again in our DFT code, which would usually change the energies only slightly. A capture's relaxation and emission peak are more sensitive to that."}, "notes": ["Only the nearest neighbours are listed, so longer bonds may be left out. In such a compound of Ti, HSE06's gap may be too wide as well as too narrow, and the levels' depths err with it. The edges' error also passes into the formation energies of charged states, and of those with a shallow or localised carrier.", "The remaining notes are on the crystal's structure and ground state.", "In a wide-gap oxide of Ti, V, Nb, Ta, Mo or W, the gap in r²SCAN is typically 0 to 15% below the measured edge of absorption, by our tests."], "caution": "Some of these results are doubtful; see the notes after them.", "structure": {"cell": {"a": 7.06, "b": 7.124, "c": 7.235, "alpha": 118.87, "beta": 119.17, "gamma": 90.49}, "sites": [["Hf", "1a", 0, 0, 0], ["Hf", "1a", 0.0075, 0.5163, 0.0634], ["Hf", "1a", 0.0269, 0.5351, 0.5632], ["Hf", "1a", 0.4781, 0.4805, 0.4979], ["Hf", "1a", 0.4913, 0.5043, 0.9958], ["Hf", "1a", 0.5164, 0.0303, 0.5565], ["Hf", "1a", 0.9709, 0.9864, 0.4948], ["Ti", "1a", 0.5167, 0.0335, 0.071], ["O", "1a", 0.0901, 0.3517, 0.2545], ["O", "1a", 0.1578, 0.5201, 0.8902], ["O", "1a", 0.1704, 0.915, 0.8098], ["O", "1a", 0.2937, 0.1664, 0.6597], ["O", "1a", 0.3516, 0.706, 0.3921], ["O", "1a", 0.3646, 0.1249, 0.3001], ["O", "1a", 0.3793, 0.6273, 0.7487], ["O", "1a", 0.4819, 0.3355, 0.1593], ["O", "1a", 0.5891, 0.8594, 0.2433], ["O", "1a", 0.6491, 0.0246, 0.9026], ["O", "1a", 0.6568, 0.4096, 0.7998], ["O", "1a", 0.8001, 0.6686, 0.6678], ["O", "1a", 0.8363, 0.2129, 0.3938], ["O", "1a", 0.8638, 0.6293, 0.3029], ["O", "1a", 0.8755, 0.1294, 0.7555], ["O", "1a", 0.9851, 0.8443, 0.1669]], "relaxed_in": "r²SCAN", "starting_structure": "an ordered model of a disordered alloy, made by putting other elements into a structure from the Materials Project or the Crystallography Open Database and relaxing it with the learned potential PET-OMat"}, "values": {"host_band_gap_eV": 4.75, "stable_charges": [1, 0], "further_charges_may_be_stable": true, "transition_levels": [{"charges": "+1/0", "above_valence_band_eV": 3.79, "below_conduction_band_eV": 0.96, "kind": "electron localised at the defect"}], "formation_energy_with_fermi_level_at_valence_band_top_eV": {"+1": -3.21, "0": 0.58}, "formation_energy_with_fermi_level_in_mid_gap_eV": -0.84, "growth_for_these_energies": {"favours_the_defect": "most", "chemical_potentials_from_elements_at_0_K_eV": {"F": -4.13, "O": -3.78}, "in_equilibrium_with": ["the phases into which the crystal would decompose, in its place", "solid HfO₂ from the Materials Project", "solid Ti₃O₅F (structure by analogy)"]}, "unpaired_electrons": {"+1": 0, "0": 1}, "capture_of_a_carrier": {"charge_before": 0, "captures": "hole", "zero_phonon_line_eV": 3.79, "relaxation_energy_eV": 0.8, "mean_phonon_energy_meV": 70, "huang_rhys_factor": 11.3, "classical_barrier_to_nonradiative_capture_eV": 2.82, "emission_peak_if_radiative_eV": 3.0, "emission_width_at_300_K_eV": 0.6}}, "ground_state": {"method": "r²SCAN", "program": "our DFT code", "energy_above_hull_meV_per_atom": 38, "magnetic_order": "none"}, "notes_on_the_results": {"notes": ["Charges from +1 to −1 were calculated, in a supercell of 96 atoms whose images lie 10.1 Å apart. There, at one mean-value k-point, away from Γ, VASP relaxed ten defect structures with PBEsol, and then, with r²SCAN, the best at each charge that the defect held. A relaxation stops, often at its first step in the second functional, once it is predicted to gain under 4 meV more in the first or 8 meV in the second, and that gain is counted. One that runs out of steps may have up to 50 meV left. The size correction (after Kumagai and Oba) uses a static permittivity of 22 to 30 by axis. Of three sites it is on the one that is lowest at a charge of +1, by 0.20 and 0.39 eV in PBEsol. Its other charges were started only there, and on another site its levels may differ. Of the 16 sites that O has, only three were calculated.", "Aligned by the mean electrostatic potential, HSE06's valence-band top lies 0.70 eV below r²SCAN's, and its conduction-band bottom 0.61 eV above r²SCAN's, whose gap is 3.43 eV with the supercell's settings. These values leave out spin–orbit coupling, which hardly changes the ground state's gap. Unless it is said below, a deep level stays put while those edges move, so its depth changes by that edge's shift.", "The formation energies and levels are from single points in our DFT code with r²SCAN, at the same k-point, on the structures that VASP relaxed: the perfect cell's and the defect's at a charge of +1, and also as the trapped electron distorts it. The elements' energies are our DFT code's too, as the chemical potentials are. The structures, the spins, the orbitals that decide which states count and the relaxation that follows a capture are VASP's. So are r²SCAN's own gap and band edges above, and the energy by which the perfect crystal traps a carrier, which therefore compares only roughly with the energies here.", "At the level (+1/0) the electron is localised on a single Ti (one with 7 O neighbours). Its energy is taken from the orbital that it fills, in the distorted cell with that orbital empty, since r²SCAN would spread it out, and moves with the conduction-band bottom from r²SCAN to HSE06. It isn't known whether the defect can turn negative, since no starting structure put a second electron into the first one's distortion.", "At a charge of +1, it has 3 Hf at 2.12 to 2.31 Å and 1 O at 2.49 Å, where O had 3 Hf at 2.01 to 2.14 Å and 1 O at 2.54 Å. At a charge of 0 the defect has the localised electron. 88% of its orbital is on one Ti. The Ti's 7 bonds to O, of 1.86 to 2.49 Å, change by between −0.05 and +0.14 Å.", "These energies put the crystal 38 meV per atom above its competing phases of other formulas, so it is taken as level with them, which narrows the chemical potentials' range or fixes them.", "At a charge of 0 the defect can capture a hole from the valence-band top, which frees 3.79 eV. The atoms then move, by 1.8 amu^½ Å in mass-weighted distance, and give 0.80 eV to phonons, so the emission peaks at 3.00 eV. Of that relaxation, 0.26 eV is the correction for the cell's size, mostly for the ions' polarisation beyond it. The motion and its forces are only those within the cell. By the forces that set off that motion, the phonons' mean energy is 70 meV, and so the Huang–Rhys factor is 11. That makes the band 0.56 eV wide at half its height in the cold, and 0.60 eV at 300 K. The two states' parabolas cross 2.8 eV up, which is the classical barrier to capture without light. Any error in HSE06's gap passes into these energies. Stiff modes rule the phonons' mean energy, so the Huang–Rhys factor is a lower bound. The hole is taken from its band's edge, though by this method it first traps itself in this crystal, by 0.65 eV, which would lower the zero-phonon line by as much. In our tests in GaN, this method's emission peaks were 0.15 to 0.9 eV too low.", "At a charge of −1 the extra electrons spread widely from each of the search's usual starting structures that settled in PBEsol, whose conduction band lies too low. A DX centre isn't ruled out.", "By this method an electron also traps itself in the perfect crystal, by 0.85 eV, so no more than the rest of its depth binds it to the defect.", "F₂ and O₂ are taken as no richer than at 1000 K and 1 bar, and all else is at 0 K. With the Fermi level less than 3.21 eV above the valence-band top its energy is below zero, so it would form until it had pushed the Fermi level back."]}, "run_times": {"this_property": ["Our DFT code, r²SCAN single point (24 atoms, 48 k-points): 14 s on 16 vCPUs (AMD EPYC).", "Our DFT code, r²SCAN single point, 3 runs (96 atoms, 1 k-point): from 40 s to 3.1 min (charged cell) on 4 vCPUs (Intel Xeon), summing to 6.1 min.", "Our DFT code, HSE06 single point with band energies (24 atoms, 3×3×3 k-mesh, bands at 2 k-points): 3.2 min on 16 vCPUs (AMD EPYC).", "Our DFT code, r²SCAN single point with band energies (24 atoms, 4×4×4 k-mesh, bands at 4 k-points): 16 s on 16 vCPUs (AMD EPYC).", "Our DFT code, r²SCAN single point with band energies (24 atoms, 4×4×4 k-mesh, bands at 14 k-points): 55 s on 4 vCPUs (Intel Xeon).", "Our DFT code, r²SCAN DFPT Γ-point phonons, permittivity and Born charges with their ground state (24 atoms, 48 k-points, further k-points of its own for the field's response): 3.3 min on 16 vCPUs (AMD EPYC).", "pydefect, finite-size charge corrections, 15 runs: 2 to 4 s each on 4 vCPUs, summing to 39 s.", "Its runs, timed or not, include those on the perfect crystal, and any on an element, but not those behind its hull of competing phases."]}}